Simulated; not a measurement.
{"series": "On fluorinated anatase TiO₂(101), with 10.3 F per nm², one Ti atom takes one I after another", "what_changes": "their number", "about": "These values are gathered from the members' own records, and the series may have further members that aren't given here. A pair of members is compared in the methods that have both. The methods disagree on it if two put it in opposite orders, each by more than any stated margin, and it's otherwise too close to tell if one is within that margin. Signs are counted likewise. A percentage is null where the mean size is within the margin. Agreement between methods doesn't show that they're right.", "quantities": [{"quantity": "the energy to take up the last ligand from its acid, in eV", "methods_and_checks": ["A model of a step in thermal atomic layer etching. Materials and reagents are varied systematically, so this pair needn't be a known or workable etch. Each value is the energy of its equation's right side less the left, so a large positive one is a very unfavourable step. What isn't in square brackets is a gas. Each gas is the one written molecule, though some would condense or form dimers, as those of Al and Ga do strongly. Plane-wave PAW DFT, with no zero-point terms. Learned potentials proposed the structures, r²SCAN+rVV10 converged them, and any other method is a single point on those. RPBE has no dispersion term, so can put a state that dispersion binds, as it does a large adsorbed molecule, far too high. This sort missed our check against the temperatures at which chlorosilanes and TiCl₄ begin to etch fluoride powders, which tests only an order. Over 17 cases, the energy of an atom's whole removal from one flat face in r²SCAN+rVV10 put 28 of 38 like pairs (74%) in the measured order, where the mark was 75% and chance gives 50%. Those cases rest on seven slabs, and no other ligand or sort of surface was tested. With two or more ligands on the atom, one search alone can miss a far lower form. "], "members": [{"member": "1", "note": "[surface] + HI → [Ti with 1 I] + HF.", "r²SCAN+rVV10": 0.2, "HSE06-D3(BJ)": -0.01, "rev-vdW-DF2": 0.17, "RPBE": 0.38, "ωB97M-V": 0.32}, {"member": "2", "note": "[Ti with 1 I] + HI → [Ti with 2 I] + HF. By a learned potential, the surface with 2 I on its Ti atom and 2 F fewer is metastable by about 0.6 eV.", "r²SCAN+rVV10": 0.68, "HSE06-D3(BJ)": 0.34, "rev-vdW-DF2": 0.65, "RPBE": 1.03}, {"member": "3", "note": "One of its states wasn't found as a sound minimum, though it may have one."}, {"member": "4", "note": "One of its states wasn't found as a sound minimum, though it may have one."}], "agreement": {"margin": 0.03, "all methods but RPBE": {"on_each_member's_sign": {"agree": 1, "disagree": 0, "too_close_to_tell": 1}, "on_each_pair's_order": {"agree": 1, "disagree": 0}}, "all methods": {"on_each_member's_sign": {"agree": 1, "disagree": 0, "too_close_to_tell": 1}, "on_each_pair's_order": {"agree": 1, "disagree": 0}}, "HSE06-D3(BJ) against r²SCAN+rVV10": {"on_each_member's_sign": {"agree": 1, "disagree": 0, "too_close_to_tell": 1}, "on_each_pair's_order": {"agree": 1, "disagree": 0}, "mean_difference": -0.275, "mean_absolute_difference_as_percent_of_the_mean_size": 62.5, "mean_absolute_difference_in_changes_between_members_as_percent_of_their_mean_size": 27.1}, "rev-vdW-DF2 against r²SCAN+rVV10": {"on_each_member's_sign": {"agree": 2, "disagree": 0}, "on_each_pair's_order": {"agree": 1, "disagree": 0}, "mean_difference": -0.03, "mean_absolute_difference_as_percent_of_the_mean_size": 6.8, "mean_absolute_difference_in_changes_between_members_as_percent_of_their_mean_size": 0.0}, "RPBE against r²SCAN+rVV10": {"on_each_member's_sign": {"agree": 2, "disagree": 0}, "on_each_pair's_order": {"agree": 1, "disagree": 0}, "mean_difference": 0.265, "mean_absolute_difference_as_percent_of_the_mean_size": 60.2, "mean_absolute_difference_in_changes_between_members_as_percent_of_their_mean_size": 35.4}}}, {"quantity": "the energy for the atom to leave with its ligands, in eV", "methods_and_checks": ["A model of a step in thermal atomic layer etching. Materials and reagents are varied systematically, so this pair needn't be a known or workable etch. Each value is the energy of its equation's right side less the left, so a large positive one is a very unfavourable step. What isn't in square brackets is a gas. Each gas is the one written molecule, though some would condense or form dimers, as those of Al and Ga do strongly. Plane-wave PAW DFT, with no zero-point terms. Learned potentials proposed the structures, r²SCAN+rVV10 converged them, and any other method is a single point on those. RPBE has no dispersion term, so can put a state that dispersion binds, as it does a large adsorbed molecule, far too high. This sort missed our check against the temperatures at which chlorosilanes and TiCl₄ begin to etch fluoride powders, which tests only an order. Over 17 cases, the energy of an atom's whole removal from one flat face in r²SCAN+rVV10 put 28 of 38 like pairs (74%) in the measured order, where the mark was 75% and chance gives 50%. Those cases rest on seven slabs, and no other ligand or sort of surface was tested. With two or more ligands on the atom, one search alone can miss a far lower form. "], "members": [{"member": "1", "note": "[Ti with 1 I] → [vacancy] + TiF₃I. Around the vacancy, 1 of the surface's own O has changed site. That state's energy includes this, on which the methods can differ much.", "r²SCAN+rVV10": 3.63, "HSE06-D3(BJ)": 3.81, "rev-vdW-DF2": 2.96, "RPBE": 1.08, "ωB97M-V": 3.57}, {"member": "2", "note": "[Ti with 2 I] → [vacancy] + TiF₂I₂. Around the vacancy, 1 of the surface's own O has changed site. That state's energy includes this, on which the methods can differ much. By a learned potential, the surface with 2 I on its Ti atom and 2 F fewer is metastable by about 0.6 eV.", "r²SCAN+rVV10": 3.25, "HSE06-D3(BJ)": 3.69, "rev-vdW-DF2": 2.63, "RPBE": 0.38}, {"member": "3", "note": "One of its states wasn't found as a sound minimum, though it may have one."}, {"member": "4", "note": "One of its states wasn't found as a sound minimum, though it may have one."}], "agreement": {"margin": 0.03, "all methods but RPBE": {"on_each_member's_sign": {"agree": 2, "disagree": 0}, "on_each_pair's_order": {"agree": 1, "disagree": 0}}, "all methods": {"on_each_member's_sign": {"agree": 2, "disagree": 0}, "on_each_pair's_order": {"agree": 1, "disagree": 0}}, "HSE06-D3(BJ) against r²SCAN+rVV10": {"on_each_member's_sign": {"agree": 2, "disagree": 0}, "on_each_pair's_order": {"agree": 1, "disagree": 0}, "mean_difference": 0.31, "mean_absolute_difference_as_percent_of_the_mean_size": 9.0, "mean_absolute_difference_in_changes_between_members_as_percent_of_their_mean_size": 68.4}, "rev-vdW-DF2 against r²SCAN+rVV10": {"on_each_member's_sign": {"agree": 2, "disagree": 0}, "on_each_pair's_order": {"agree": 1, "disagree": 0}, "mean_difference": -0.645, "mean_absolute_difference_as_percent_of_the_mean_size": 18.8, "mean_absolute_difference_in_changes_between_members_as_percent_of_their_mean_size": 13.2}, "RPBE against r²SCAN+rVV10": {"on_each_member's_sign": {"agree": 2, "disagree": 0}, "on_each_pair's_order": {"agree": 1, "disagree": 0}, "mean_difference": -2.71, "mean_absolute_difference_as_percent_of_the_mean_size": 78.8, "mean_absolute_difference_in_changes_between_members_as_percent_of_their_mean_size": 84.2}}}, {"quantity": "the energy of the whole removal from this site, in eV", "methods_and_checks": ["A model of a step in thermal atomic layer etching. Materials and reagents are varied systematically, so this pair needn't be a known or workable etch. Each value is the energy of its equation's right side less the left, so a large positive one is a very unfavourable step. What isn't in square brackets is a gas. Each gas is the one written molecule, though some would condense or form dimers, as those of Al and Ga do strongly. Plane-wave PAW DFT, with no zero-point terms. Learned potentials proposed the structures, r²SCAN+rVV10 converged them, and any other method is a single point on those. RPBE has no dispersion term, so can put a state that dispersion binds, as it does a large adsorbed molecule, far too high. This sort missed our check against the temperatures at which chlorosilanes and TiCl₄ begin to etch fluoride powders, which tests only an order. Over 17 cases, the energy of an atom's whole removal from one flat face in r²SCAN+rVV10 put 28 of 38 like pairs (74%) in the measured order, where the mark was 75% and chance gives 50%. Those cases rest on seven slabs, and no other ligand or sort of surface was tested. With two or more ligands on the atom, one search alone can miss a far lower form. "], "members": [{"member": "1", "note": "[surface] + HI → [vacancy] + TiF₃I + HF. Around the vacancy, 1 of the surface's own O has changed site. That state's energy includes this, on which the methods can differ much.", "r²SCAN+rVV10": 3.83, "HSE06-D3(BJ)": 3.8, "rev-vdW-DF2": 3.13, "RPBE": 1.46, "ωB97M-V": 3.89}, {"member": "2", "note": "[surface] + 2 HI → [vacancy] + TiF₂I₂ + 2 HF. Around the vacancy, 1 of the surface's own O has changed site. That state's energy includes this, on which the methods can differ much.", "r²SCAN+rVV10": 4.14, "HSE06-D3(BJ)": 4.02, "rev-vdW-DF2": 3.45, "RPBE": 1.8, "ωB97M-V": 4.28}, {"member": "3", "note": "[surface] + 3 HI → [vacancy] + TiFI₃ + 3 HF. Around the vacancy, 1 of the surface's own O has changed site. That state's energy includes this, on which the methods can differ much.", "r²SCAN+rVV10": 4.42, "HSE06-D3(BJ)": 4.19, "rev-vdW-DF2": 3.74, "RPBE": 2.12, "ωB97M-V": 4.64}, {"member": "4", "note": "[surface] + 4 HI → [vacancy] + TiI₄ + 4 HF. Around the vacancy, 1 of the surface's own O has changed site. That state's energy includes this, on which the methods can differ much.", "r²SCAN+rVV10": 4.68, "HSE06-D3(BJ)": 4.31, "rev-vdW-DF2": 4.0, "RPBE": 2.42, "ωB97M-V": 4.97}], "agreement": {"margin": 0.03, "all methods but RPBE": {"on_each_member's_sign": {"agree": 4, "disagree": 0}, "on_each_pair's_order": {"agree": 6, "disagree": 0}}, "all methods": {"on_each_member's_sign": {"agree": 4, "disagree": 0}, "on_each_pair's_order": {"agree": 6, "disagree": 0}}, "HSE06-D3(BJ) against r²SCAN+rVV10": {"on_each_member's_sign": {"agree": 4, "disagree": 0}, "on_each_pair's_order": {"agree": 6, "disagree": 0}, "mean_difference": -0.188, "mean_absolute_difference_as_percent_of_the_mean_size": 4.4, "mean_absolute_difference_in_changes_between_members_as_percent_of_their_mean_size": 39.9}, "rev-vdW-DF2 against r²SCAN+rVV10": {"on_each_member's_sign": {"agree": 4, "disagree": 0}, "on_each_pair's_order": {"agree": 6, "disagree": 0}, "mean_difference": -0.687, "mean_absolute_difference_as_percent_of_the_mean_size": 16.1, "mean_absolute_difference_in_changes_between_members_as_percent_of_their_mean_size": 2.5}, "ωB97M-V against r²SCAN+rVV10": {"on_each_member's_sign": {"agree": 4, "disagree": 0}, "on_each_pair's_order": {"agree": 6, "disagree": 0}, "mean_difference": 0.178, "mean_absolute_difference_as_percent_of_the_mean_size": 4.2, "mean_absolute_difference_in_changes_between_members_as_percent_of_their_mean_size": 27.2}, "RPBE against r²SCAN+rVV10": {"on_each_member's_sign": {"agree": 4, "disagree": 0}, "on_each_pair's_order": {"agree": 6, "disagree": 0}, "mean_difference": -2.32, "mean_absolute_difference_as_percent_of_the_mean_size": 54.3, "mean_absolute_difference_in_changes_between_members_as_percent_of_their_mean_size": 13.1}}}, {"quantity": "the energy to take up the last ligand from another reagent, in eV", "methods_and_checks": ["A model of a step in thermal atomic layer etching. Materials and reagents are varied systematically, so this pair needn't be a known or workable etch. Each value is the energy of its equation's right side less the left, so a large positive one is a very unfavourable step. What isn't in square brackets is a gas. Each gas is the one written molecule, though some would condense or form dimers, as those of Al and Ga do strongly. Plane-wave PAW DFT, with no zero-point terms. Learned potentials proposed the structures, r²SCAN+rVV10 converged them, and any other method is a single point on those. RPBE has no dispersion term, so can put a state that dispersion binds, as it does a large adsorbed molecule, far too high. This sort missed our check against the temperatures at which chlorosilanes and TiCl₄ begin to etch fluoride powders, which tests only an order. Over 17 cases, the energy of an atom's whole removal from one flat face in r²SCAN+rVV10 put 28 of 38 like pairs (74%) in the measured order, where the mark was 75% and chance gives 50%. Those cases rest on seven slabs, and no other ligand or sort of surface was tested. With two or more ligands on the atom, one search alone can miss a far lower form. "], "members": [{"member": "1", "note": "[surface] + SiI₄ → [Ti with 1 I] + SiFI₃.", "r²SCAN+rVV10": -0.37, "HSE06-D3(BJ)": -0.38, "rev-vdW-DF2": -0.33, "RPBE": -0.1, "ωB97M-V": -0.26}, {"member": "2", "note": "[Ti with 1 I] + SiI₄ → [Ti with 2 I] + SiFI₃. By a learned potential, the surface with 2 I on its Ti atom and 2 F fewer is metastable by about 0.6 eV.", "r²SCAN+rVV10": 0.11, "HSE06-D3(BJ)": -0.04, "rev-vdW-DF2": 0.15, "RPBE": 0.55}, {"member": "3", "note": "One of its states wasn't found as a sound minimum, though it may have one."}, {"member": "4", "note": "One of its states wasn't found as a sound minimum, though it may have one."}], "agreement": {"margin": 0.03, "all methods but RPBE": {"on_each_member's_sign": {"agree": 1, "disagree": 1}, "on_each_pair's_order": {"agree": 1, "disagree": 0}}, "all methods": {"on_each_member's_sign": {"agree": 1, "disagree": 1}, "on_each_pair's_order": {"agree": 1, "disagree": 0}}, "HSE06-D3(BJ) against r²SCAN+rVV10": {"on_each_member's_sign": {"agree": 1, "disagree": 1}, "on_each_pair's_order": {"agree": 1, "disagree": 0}, "mean_difference": -0.08, "mean_absolute_difference_as_percent_of_the_mean_size": 33.3, "mean_absolute_difference_in_changes_between_members_as_percent_of_their_mean_size": 29.2}, "rev-vdW-DF2 against r²SCAN+rVV10": {"on_each_member's_sign": {"agree": 2, "disagree": 0}, "on_each_pair's_order": {"agree": 1, "disagree": 0}, "mean_difference": 0.04, "mean_absolute_difference_as_percent_of_the_mean_size": 16.7, "mean_absolute_difference_in_changes_between_members_as_percent_of_their_mean_size": 0.0}, "RPBE against r²SCAN+rVV10": {"on_each_member's_sign": {"agree": 2, "disagree": 0}, "on_each_pair's_order": {"agree": 1, "disagree": 0}, "mean_difference": 0.355, "mean_absolute_difference_as_percent_of_the_mean_size": 147.9, "mean_absolute_difference_in_changes_between_members_as_percent_of_their_mean_size": 35.4}}}, {"quantity": "the energy of the whole removal from this site by that reagent, in eV", "methods_and_checks": ["A model of a step in thermal atomic layer etching. Materials and reagents are varied systematically, so this pair needn't be a known or workable etch. Each value is the energy of its equation's right side less the left, so a large positive one is a very unfavourable step. What isn't in square brackets is a gas. Each gas is the one written molecule, though some would condense or form dimers, as those of Al and Ga do strongly. Plane-wave PAW DFT, with no zero-point terms. Learned potentials proposed the structures, r²SCAN+rVV10 converged them, and any other method is a single point on those. RPBE has no dispersion term, so can put a state that dispersion binds, as it does a large adsorbed molecule, far too high. This sort missed our check against the temperatures at which chlorosilanes and TiCl₄ begin to etch fluoride powders, which tests only an order. Over 17 cases, the energy of an atom's whole removal from one flat face in r²SCAN+rVV10 put 28 of 38 like pairs (74%) in the measured order, where the mark was 75% and chance gives 50%. Those cases rest on seven slabs, and no other ligand or sort of surface was tested. With two or more ligands on the atom, one search alone can miss a far lower form. "], "members": [{"member": "1", "note": "[surface] + SiI₄ → [vacancy] + TiF₃I + SiFI₃. Around the vacancy, 1 of the surface's own O has changed site. That state's energy includes this, on which the methods can differ much.", "r²SCAN+rVV10": 3.26, "HSE06-D3(BJ)": 3.43, "rev-vdW-DF2": 2.63, "RPBE": 0.98, "ωB97M-V": 3.31}, {"member": "2", "note": "[surface] + 2 SiI₄ → [vacancy] + TiF₂I₂ + 2 SiFI₃. Around the vacancy, 1 of the surface's own O has changed site. That state's energy includes this, on which the methods can differ much.", "r²SCAN+rVV10": 2.99, "HSE06-D3(BJ)": 3.27, "rev-vdW-DF2": 2.45, "RPBE": 0.83, "ωB97M-V": 3.13}, {"member": "3", "note": "[surface] + 3 SiI₄ → [vacancy] + TiFI₃ + 3 SiFI₃. Around the vacancy, 1 of the surface's own O has changed site. That state's energy includes this, on which the methods can differ much.", "r²SCAN+rVV10": 2.7, "HSE06-D3(BJ)": 3.07, "rev-vdW-DF2": 2.24, "RPBE": 0.67, "ωB97M-V": 2.91}, {"member": "4", "note": "[surface] + 4 SiI₄ → [vacancy] + TiI₄ + 4 SiFI₃. Around the vacancy, 1 of the surface's own O has changed site. That state's energy includes this, on which the methods can differ much.", "r²SCAN+rVV10": 2.39, "HSE06-D3(BJ)": 2.82, "rev-vdW-DF2": 1.99, "RPBE": 0.49, "ωB97M-V": 2.67}], "agreement": {"margin": 0.03, "all methods but RPBE": {"on_each_member's_sign": {"agree": 4, "disagree": 0}, "on_each_pair's_order": {"agree": 6, "disagree": 0}}, "all methods": {"on_each_member's_sign": {"agree": 4, "disagree": 0}, "on_each_pair's_order": {"agree": 6, "disagree": 0}}, "HSE06-D3(BJ) against r²SCAN+rVV10": {"on_each_member's_sign": {"agree": 4, "disagree": 0}, "on_each_pair's_order": {"agree": 6, "disagree": 0}, "mean_difference": 0.312, "mean_absolute_difference_as_percent_of_the_mean_size": 11.0, "mean_absolute_difference_in_changes_between_members_as_percent_of_their_mean_size": 30.0}, "rev-vdW-DF2 against r²SCAN+rVV10": {"on_each_member's_sign": {"agree": 4, "disagree": 0}, "on_each_pair's_order": {"agree": 6, "disagree": 0}, "mean_difference": -0.508, "mean_absolute_difference_as_percent_of_the_mean_size": 17.9, "mean_absolute_difference_in_changes_between_members_as_percent_of_their_mean_size": 26.6}, "ωB97M-V against r²SCAN+rVV10": {"on_each_member's_sign": {"agree": 4, "disagree": 0}, "on_each_pair's_order": {"agree": 6, "disagree": 0}, "mean_difference": 0.17, "mean_absolute_difference_as_percent_of_the_mean_size": 6.0, "mean_absolute_difference_in_changes_between_members_as_percent_of_their_mean_size": 26.2}, "RPBE against r²SCAN+rVV10": {"on_each_member's_sign": {"agree": 4, "disagree": 0}, "on_each_pair's_order": {"agree": 6, "disagree": 0}, "mean_difference": -2.09, "mean_absolute_difference_as_percent_of_the_mean_size": 73.8, "mean_absolute_difference_in_changes_between_members_as_percent_of_their_mean_size": 43.8}}}]}